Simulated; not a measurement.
{"formula": "W3Fe3N", "space_group": "Fd-3m", "property": "orbital make-up of the electronic states", "method": {"name": "r²SCAN, with Löwdin's projections of the states", "program": "our DFT code", "known_error": "In our tests on 61 crystals, our DFT code and VASP agreed within 0.05 eV on a centre and 1 point on a share nine times in ten, but another choice of orbitals often changes a share by 10 to 60% of itself, and typically moves a centre by 0.1 eV, or by 0.3 for an early metal's d and 0.7 for a metal's p."}, "notes": ["Our DFT code projects the states on free atoms' orbitals, made orthogonal by Löwdin's method, and our own script averages over energy, so counts and shares are approximate.", "A shell's centre is the mean energy of the middle 80% of its filled states, over all its element's atoms, and its marks are the means around their 10% and 90% points. Its count includes its share of the bonds, so a formally empty shell has one too.", "What a shell has below the lowest energy that is counted, as in the 2s bands of N, O and F, is left out, so its count can be short.", "Energies are from the Fermi level, and states are counted down to −12 eV. A shell may have gaps between its marks, so its centre is a mean and needn't be a level. Weight in a distant band can pull a mark far out, and the centre too.", "Densities of states are of both spins, and are converged to about 5%, except beside narrow peaks and in dips. Those at the Fermi level are averaged over about 0.1 eV, so beside a steep edge they take in its tail.", "The rest of the states lies in shells that aren't named, such as most elements' outer s, or in no orbital, as between the atoms. Most metals' empty p shells aren't projected on, so their neighbours' counts and shares take in part of that weight.", "These states are calculated without spin–orbit coupling, which would split W 5d.", "The remaining notes are on the crystal's structure and ground state.", "r²SCAN can give a metal moments that are too large, or that the real one lacks, and can choose the wrong order.", "r²SCAN puts the magnetic metals Cr, Fe and Co too low in energy beside many of their compounds, so this crystal's energy above the hull may be too high."], "structure": {"origin_choice": 2, "cell": {"a": 11.128}, "sites": [["W", "48f", 0.4282, 0.125, 0.125], ["Fe", "16c", 0, 0, 0], ["Fe", "32e", 0.2069, 0.2069, 0.2069], ["N", "16d", 0.5, 0.5, 0.5]], "relaxed_in": "r²SCAN", "starting_structure": "a calculated one from the Materials Project"}, "values": {"filled_shells": {"W 5d": {"electrons_per_atom": 4.9, "centre_eV": -3.18, "lower_mark_eV": -6.9, "upper_mark_eV": -0.6}, "Fe 3d": {"electrons_per_atom": 6.7, "centre_eV": -2.88, "lower_mark_eV": -4.9, "upper_mark_eV": -0.9}, "N 2p": {"electrons_per_atom": 4.1, "centre_eV": -7.24, "lower_mark_eV": -8.9, "upper_mark_eV": -3.5}}, "states_at_the_fermi_level_per_eV_per_atom": 0.75, "mean_states_per_eV_per_atom_in_ranges_from_the_fermi_level": {"−1.5 to 0 eV": 0.75, "−0.3 to 0 eV": 0.78, "0 to 0.3 eV": 0.59, "0 to 1.5 eV": 0.69}, "shares_at_the_fermi_level_percent": {"W 5d": 48, "Fe 3d": 44, "N 2p": 2, "the rest": 6}, "states_at_the_fermi_level_per_eV_per_atom_of_its_element": {"W 5d": 0.83, "Fe 3d": 0.77, "N 2p": 0.1}}, "ground_state": {"method": "r²SCAN", "program": "our DFT code", "energy_above_hull_meV_per_atom": 92, "magnetic_order": "ferromagnetic"}, "notes_on_the_results": {"notes": ["Within 1.5 eV of the Fermi level the density of states, per eV and atom and averaged over about 0.1 eV, is highest (1.09) at −0.90 eV. It stays above half of that from −1.18 to −0.53 eV. Within 1.5 eV of the Fermi level it is lowest (0.46) at −0.45 eV."]}, "run_times": {"this_property": ["Our DFT code, r²SCAN single point with density of states (28 atoms, 6×6×6 k-mesh, 10×10×10 k-mesh for the density of states, spin-polarised): 99 s on 16 vCPUs (AMD EPYC)."]}}